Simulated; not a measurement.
{"guest": "F", "face": "tetragonal WSi₂(112)", "about": "F on the face and between the atoms under it. That bears on whether it gathers at the face of a growing film of WSi2, or is buried in it. The face was cut from the crystal with a = 3.23, c = 7.86 Å, with Si outermost. Its outer atoms shift off their symmetric places, in patterns that lie within 0.02 eV a cell of one another.", "coverage": "8 F atoms in the cell, or 9.7 on each nm². One goes under the face while the others stay on their sites.", "method": "Plane-wave PAW DFT in VASP 6.6.1, with its usual datasets at 450 eV. rev-vdW-DF2 made the structures, from the proposals of the learned potential PET-MAD. RPBE, BEEF-vdW and r²SCAN+rVV10 are single points on those, with all lengths scaled to each one's own lattice. The face is an ideal one, in a small cell with no other defect, and energies are electronic unless they say otherwise. The slab is W20Si48, 10.4 Å thick with its lowest 20 atoms held, in a cell of 0.83 nm² by 24 Å. Its k-mesh is 3×2 shifted for structures and 4×4 shifted for energies, which are extrapolated from a Gaussian smearing of 0.2 eV, and have a dipole correction. The slab's runs have no spin, and each state was tested for a magnet from one start in rev-vdW-DF2. Against rev-vdW-DF2's, lengths are +0.5% in RPBE, +0.0% in BEEF-vdW, -0.6% in r²SCAN+rVV10. A depth is measured from the surface that a ball of radius 4 Å traces as it rolls over the film's nuclei. An atom is on the face where that is negative, shallow down to 2.15 Å, and deep from there to 4.3 Å.", "search": "PET-MAD relaxed 64 layers on the lone atom's sites, and DFT 3 of them. The layer is the lowest whose atoms all stay apart and on the face. It was then lowered by 1 move of a single atom to a better site on the face. The atom that goes under is PET-MAD's most weakly bound, among those whose removal moves no other by over 0.9 Å, if there are any. PET-MAD relaxed 480 starts of that atom, on the face and under it, and found 42 minima that leave the other atoms on their sites. DFT relaxed the lowest few of each zone, and also started in up to three shallow holes where PET-MAD has no minimum. A zone's state is the lowest that ended there. Any structure in which whole planes of the film had slid was set aside, even if lower, since these values are for the unfaulted film. PET-MAD then tried 96 bands between near minima, and 48 pushes of the atom. A top is the highest saddle that DFT converged on the lowest route that was found between two states, and was followed down on both sides. A route may begin at any site on the face whose depth is less than −0.8 Å, since moves along the face are taken to be easier. A lower state or route may exist, and a hop this near the face needn't have the bulk's barrier. Last, as a test, each buried state with a film atom over 0.6 Å off its clean site was shaken at random, by about 0.08 Å an atom, and relaxed again. One such shake can miss an unstable state.", "known_errors": ["Our check against measurements, mostly quoted ones, had only lone atoms in pure metals, with no halogen and only two on a lattice site. It added the interstitials' zero-point energies. For the deepest H's energy against the enthalpy of solution in the bulk, in 14 cases (H), rev-vdW-DF2 was off by a mean 0.11 eV (24% of their mean size), and by 21% in the changes between them, which met our mark. The first figure is 42% in RPBE, 52% in BEEF-vdW and 23% in r²SCAN+rVV10. For the face's state against the deepest, beside the enthalpy of segregation, in 15 cases (C, S, Si and H), rev-vdW-DF2 was off by a mean 0.29 eV (23% of their mean size), and by 56% in the changes between them, which missed our mark. The first figure is 25% in RPBE, 25% in BEEF-vdW and 30% in r²SCAN+rVV10. Those on a lattice site were off by 0.70 eV (50%) and 0.75 eV (79%), against measurements that we had marked beforehand as weak.", "For the barriers against measured ones, most of which are of diffusion in the bulk and were set beside the inner hop's, in 15 cases (C, H, N and O), rev-vdW-DF2 was off by a mean 0.24 eV (18% of their mean size), and by 34% in the changes between them, which missed our mark. The first figure is 17% in RPBE, 19% in BEEF-vdW and 19% in r²SCAN+rVV10.", "In random samples, the differences between a case's states and tops moved by a mean 0.01 eV (1% of their mean size) and at most 0.10 eV, in 174 cases, with two more k-points each way in rev-vdW-DF2. Lone atoms' formation energies then moved by a mean 0.01 eV (1% of their mean size) and at most 0.14 eV, in 171 cases. The Bader charges' grid wasn't tested.", "Our DFT code, a second code with its own datasets, differed on the energies between states and tops by a mean 0.02 eV (1% of their mean size) and at most 0.14 eV, in 122 cases, and in r²SCAN+rVV10 by a mean 0.02 eV (1% of their mean size) and at most 0.15 eV, in 122 cases. It didn't repeat the formation energies.", "On lattice sites, a larger slab moved those differences in rev-vdW-DF2 by a mean 0.11 eV (13% of their mean size) and at most 0.53 eV, in 18 cases, and the formation energies by a mean 0.09 eV (5% of their mean size) and at most 0.59 eV, in 20 cases.", "Between the atoms, a larger slab moved those differences in rev-vdW-DF2 by a mean 0.08 eV (4% of their mean size) and at most 0.37 eV, in 9 cases, and the formation energies by a mean 0.05 eV (4% of their mean size) and at most 0.20 eV, in 9 cases.", "With three times the starts, on the same potential, 1 of 119 states and 1 of 15 tops were new or over 0.05 eV lower."], "states": {"on the face": {"mean_formation_energy_eV": {"from": "HF less ½ H2, in the gas", "rev-vdW-DF2": -1.28, "RPBE": -1.04, "BEEF-vdW": -1.25, "r²SCAN+rVV10": -1.41, "range": "0.37 eV, 30% of their mean size", "signs": "agree"}, "in_rev-vdW-DF2": {"depth_Å": -1.63, "height_over_the_clean_face's_outermost_atoms_Å": 1.65, "nearest_neighbours_Å": {"Si": [1.63]}, "nearest_other_guest_Å": 2.51, "bader_charge_e": -0.83, "largest_move_of_a_film_atom_Å": 1.0, "strain_energy_of_the_film_without_its_guests_on_the_structures_mesh_eV": 3.37, "wavenumbers_cm-1": "122 202 623", "it_and_its_neighbours_Å": "F 0.00 0.00 1.65; Si 0.00 -0.81 0.23; F 2.25 1.97 1.73; F -2.26 1.97 1.73; F -0.01 -2.38 0.87; F -2.71 -2.69 1.68; F 0.00 -5.17 1.64; F 4.56 -0.31 1.63; F 2.70 -2.69 1.68"}}, "shallow": {"energy_over_that_on_the_face_eV": {"signs": "agree"}, "in_rev-vdW-DF2": {"depth_Å": 1.58, "height_over_the_clean_face's_outermost_atoms_Å": -1.99, "nearest_neighbours_Å": {"Si": [1.76], "W": [2.16]}, "nearest_other_guest_Å": 4.35, "bader_charge_e": -0.92, "largest_move_of_a_film_atom_Å": 1.28, "strain_energy_of_the_film_without_its_guests_on_the_structures_mesh_eV": 4.21, "wavenumbers_cm-1": "239 261 482", "it_and_its_neighbours_Å": "F 0.00 0.00 -1.99; Si 0.00 -0.57 -0.33; W 0.00 1.78 -3.22; F 2.15 -4.03 1.77; F -2.16 -4.04 1.77; F 4.56 1.03 0.98; F 2.06 0.59 1.79; F 4.56 -2.03 1.71; F 0.00 2.66 1.64; F -2.06 0.59 1.79"}}, "deep": {"energy_over_that_on_the_face_eV": {"rev-vdW-DF2": 4.78, "RPBE": 5.03, "BEEF-vdW": 5.1, "r²SCAN+rVV10": 5.15, "range": "0.37 eV, 7% of their mean size", "signs": "agree"}, "in_rev-vdW-DF2": {"depth_Å": 2.42, "height_over_the_clean_face's_outermost_atoms_Å": -3.31, "nearest_neighbours_Å": {"Si": [1.65], "W": [2.05]}, "nearest_other_guest_Å": 4.98, "bader_charge_e": -0.96, "largest_move_of_a_film_atom_Å": 0.73, "strain_energy_of_the_film_without_its_guests_on_the_structures_mesh_eV": 4.34, "wavenumbers_cm-1": "233 299 674", "it_and_its_neighbours_Å": "F 0.00 0.00 -3.31; Si 0.00 0.96 -4.64; W 0.00 -2.02 -2.93; F 2.37 1.61 1.72; F -2.36 1.61 1.72; F 0.00 -2.62 0.93; F -2.69 -3.07 1.76; F 0.00 -5.42 1.61; F -4.56 -0.82 1.49; F 2.69 -3.06 1.76"}}}, "doubts": ["Some of these results are doubtful; see the notes after them."], "notes_on_the_results": {"doubts": ["The state on the face isn't the lowest that was found. A structure with a further guest on another site lies 0.15 eV lower, in rev-vdW-DF2 on the structures' mesh, and such structures weren't sought for themselves.", "The shallow state has one of the film's atoms 1.4 Å off its site, so its energy includes that rearrangement.", "The shallow state isn't the lowest that was found. A structure with one of the film's atoms moved by over 1.5 Å lies 0.12 eV lower, in rev-vdW-DF2 on the structures' mesh, and such structures weren't sought for themselves.", "The deep state isn't the lowest that was found. A structure with one of the film's atoms moved by over 1.5 Å lies 0.63 eV lower, in rev-vdW-DF2 on the structures' mesh, and such structures weren't sought for themselves.", "The top before the shallow state has a minimum on its inner side that lies 0.12 eV under that side's state, so the barrier from there is that much higher."]}, "run_times": ["rev-vdW-DF2 single points on a crystal at several volumes in VASP (3 atoms): 327 s on 16 vCPUs (Intel Xeon).", "RPBE single points on a crystal at several volumes in VASP (3 atoms): 76 s on 16 vCPUs (Intel Xeon).", "BEEF-vdW single points on a crystal at several volumes in VASP (3 atoms): 552 s on 16 vCPUs (AMD EPYC).", "r²SCAN+rVV10 single points on a crystal at several volumes in VASP (3 atoms): 250 s on 16 vCPUs (AMD EPYC).", "a search with the learned potential PET-MAD, 11 runs (68 to 76 atoms): 23 to 7,199 s each on 16 vCPUs (AMD EPYC, Intel Xeon).", "rev-vdW-DF2 relaxation of a slab in VASP, with the learned potential PET-MAD choosing the steps, 24 runs (68 to 76 atoms): 339 to 5,750 s each on 16 vCPUs (AMD EPYC, Intel Xeon).", "rev-vdW-DF2 single point on a slab in VASP, with Bader's charges by critic2, 10 runs (68 to 76 atoms): 526 to 1,030 s each on 16 vCPUs (AMD EPYC, Intel Xeon).", "RPBE, BEEF-vdW and r²SCAN+rVV10 single points on a slab in VASP, 6 runs (68 to 76 atoms): 2,443 to 4,773 s each on 16 vCPUs (AMD EPYC, Intel Xeon).", "rev-vdW-DF2 test for spin in VASP (68 atoms): 1,015 s on 16 vCPUs (AMD EPYC).", "rev-vdW-DF2 test for spin, force constants of a guest, and single point without it in VASP, 6 runs (76 atoms): 1,180 to 2,123 s each on 16 vCPUs (AMD EPYC, Intel Xeon).", "rev-vdW-DF2 search for a saddle in VASP, with the learned potential PET-MAD choosing the steps, 3 runs (76 atoms): 1,131 to 1,592 s each on 16 vCPUs (AMD EPYC, Intel Xeon).", "rev-vdW-DF2 relaxations from a saddle's two sides in VASP, with the learned potential PET-MAD choosing the steps, 2 runs (76 atoms): 2,349 to 3,860 s each on 16 vCPUs (AMD EPYC).", "rev-vdW-DF2 relaxation of a molecule, and its single points in four functionals, in VASP, 2 runs (2 atoms): 132 to 278 s each on 16 vCPUs (AMD EPYC, Intel Xeon)."]}